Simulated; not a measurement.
{"formula": "PuI4", "space_group": "P-1", "property": "electric field gradients and quadrupole couplings", "method": {"name": "r²SCAN+rVV10", "program": "dft", "known_error": "In our tests on 74 crystals, none a known magnet or with a U, 83 quadrupole couplings lay typically 10% from the measured ones, but small ones can be far off, and in four salts with nearly degenerate d orbitals Fe's Mössbauer splittings were mostly 1.6 to 3 times too large."}, "notes": ["The gradients are for atoms at rest. Vzz is the tensor's principal value of largest size. A coupling is the size of eQVzz/h, for the isotope's tabulated quadrupole moment Q (Stone, IAEA, INDC(NDS)-0833, 2021). A site's number counts its element's sites in the structure's order.", "Spin–orbit coupling is left out, which can move the gradients at and beside Pu and I. In our tests it moved some heavy elements' by next to nothing, and Bi's in Bi₂Se₃ by over half.", "The gradients are those of the magnetic state, whose order, uneven filling of the orbitals or slight distortion can give a site a gradient or an asymmetry that the structure's symmetry forbids. Where it makes a site's atoms differ, the largest is given. An NQR line leaves out the hyperfine field of that order, which would split it.", "The remaining notes are on the crystal's structure and ground state.", "A partly filled 5f shell has several states in r²SCAN, and a calculation can end in one that is up to 0.1 eV per atom above the lowest, with another gap and another ranking of the magnetic orders. An order of the 5f electrons can distort a crystal far more here than it really does: in our tests it strained a cubic one by 3.5%.", "r²SCAN puts the filled 5f levels of plutonium too high and the empty ones too low, so the real gap may be much wider than r²SCAN's, as it was by 1.5 to 2 eV in our tests of three dioxides.", "r²SCAN+rVV10 can choose the wrong magnetic order, or give one to a crystal that really has none."], "caution": "Some of these results are doubtful; see the notes after them.", "structure": {"cell": {"a": 7.377, "b": 7.439, "c": 7.882, "alpha": 80.13, "beta": 77.03, "gamma": 84.12}, "sites": [["Pu", "2i", 0.2014, 0.0447, 0.1943], ["I", "2i", 0.0938, 0.7404, 0.0252], ["I", "2i", 0.1346, 0.7765, 0.5418], ["I", "2i", 0.3797, 0.3292, 0.2954], ["I", "2i", 0.4224, 0.177, 0.8085]], "relaxed_in": "r²SCAN+rVV10", "starting_structure": "a calculated one, made by putting other elements into a structure from the Materials Project or the Crystallography Open Database and relaxing it with the learned potential PET-OMat"}, "values": {"sites": {"Pu": {"Vzz_1e21_V_per_m2": null}, "I1": {"Vzz_1e21_V_per_m2": -20.8, "asymmetry": 0.26, "Vzz_axis": "at 83° to its shortest bond (to Pu)", "isotope": "127I", "quadrupole_coupling_size_MHz": 347, "highest_NQR_line_MHz": 103}, "I2": {"Vzz_1e21_V_per_m2": -19.1, "asymmetry": 0.92, "Vzz_axis": "at 83° to its shortest bond (to Pu)", "isotope": "127I", "quadrupole_coupling_size_MHz": 318, "highest_NQR_line_MHz": 85.1}, "I3": {"Vzz_1e21_V_per_m2": 12.2, "asymmetry": 0.86, "Vzz_axis": "at 39° to its shortest bond (to Pu)", "isotope": "127I", "quadrupole_coupling_size_MHz": 203, "highest_NQR_line_MHz": 54.8}, "I4": {"Vzz_1e21_V_per_m2": 21.3, "asymmetry": 0.86, "Vzz_axis": "at 46° to its shortest bond (to Pu)", "isotope": "127I", "quadrupole_coupling_size_MHz": 354, "highest_NQR_line_MHz": 95.7}}}, "ground_state": {"method": "r²SCAN+rVV10", "program": "dft", "energy_above_hull_meV_per_atom": 75, "magnetic_order": "antiferromagnetic"}, "notes_on_the_results": {"notes": ["In 10²¹ V/m², Vzz comes out as −14.8 (asymmetry 0.17) at Pu. That isn't given as a value, since the f shell may be partly filled, and this calculation can't be relied on for which of its orbitals are filled.", "By Löwdin's projections, I1's p orbital along the axis of Vzz holds 1.80 electrons, and the two across it 1.67 each on average; I2's p orbital along the axis of Vzz holds 1.79 electrons, and the two across it 1.66 each on average; I4's p orbital along the axis of Vzz holds 1.59 electrons, and the two across it 1.75 each on average. These counts move charge from anions to cations, so they compare only between sites with like neighbours, and to about 0.03 electron. In our tests an imbalance of under 0.2 electron followed the gradient poorly.", "Where the asymmetry is near 1, Vzz's sign and axis say little.", "The remaining notes are on the crystal's structure and ground state.", "The crystal's relaxation began in space group C2/m with 10 atoms in the primitive cell, and didn't keep that symmetry.", "Another structure of this formula, one built by analogy with a form of ThI₄, in space group P2_1/c, lies 21 meV per atom below the crystal.", "The ground state's moments on plutonium are the spins alone, without the orbital moments that spin–orbit coupling brings. The real moments on plutonium, and their order, may be quite different, or they may vanish.", "The ground state's band edges weren't searched for again with spin–orbit coupling, so its gap with that may be too wide."]}, "run_times": {"this_property": ["r²SCAN+rVV10 single point with electric field gradients (20 atoms, 64 k-points, spin-polarised): 9.2 min on 16 vCPUs (Intel Xeon).", "r²SCAN+rVV10 single point (20 atoms, 64 k-points, spin-polarised): 14 min on 16 vCPUs (Intel Xeon).", "Together these used 6.1 vCPU-hours."]}}